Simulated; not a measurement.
{"formula": "Hf2PdPt3", "space_group": "P4mm", "property": "plasma frequency and Fermi velocity", "method": {"name": "r²SCAN", "program": "The DFT code and BoltzTraP2 26.3.1", "known_error": "In our tests on 28 metals, its plasma frequencies missed the measured ones by 13% in the median and were mostly too high, most of all in the magnets Fe and FeSn, at 1.7 and 2.6 times the measured."}, "notes": ["BoltzTraP2 interpolated the bands from 1245 irreducible k-points. The sums over the Fermi surface are at 300 K, without spin–orbit coupling. The plasma frequency is Drude's, unscreened. All electrons are taken to have one mean free path λ, which isn't calculated. Correlations that make electrons heavier are left out."], "structure": {"cell": {"a": 3.433, "c": 8.7}, "sites": [["Hf", "1a", 0, 0, 0], ["Hf", "1b", 0.5, 0.5, 0.4971], ["Pd", "1a", 0, 0, 0.6635], ["Pt", "1a", 0, 0, 0.3444], ["Pt", "1b", 0.5, 0.5, 0.159], ["Pt", "1b", 0.5, 0.5, 0.8372]], "relaxed_in": "r²SCAN", "starting_structure": "a calculated one from the Open Quantum Materials Database"}, "values": {"plasma_frequency_eV": 4.46, "rms_fermi_velocity_1e5_m_per_s": 4.83, "resistivity_times_mean_free_path_1e-16_ohm_m2": 13.4, "lowest_plasma_frequency_eV": 3.81, "highest_plasma_frequency_eV": 4.75, "resistivity_times_mean_free_path_along_best_axis_1e-16_ohm_m2": 12.4, "resistivity_times_mean_free_path_along_worst_axis_1e-16_ohm_m2": 15.8}, "ground_state": {"method": "r²SCAN", "program": "dft", "energy_above_hull_meV_per_atom": 70, "magnetic_order": "none"}, "notes_on_the_results": {"notes": ["The plasma frequency is 4.75 eV in the ab plane and 3.81 along c, with a root mean square of 4.46. On their own k-mesh, these sums have 0.56 states per eV and atom at the Fermi level.", "The resistivity times λ is 12.4 × 10⁻¹⁶ Ω m² in the ab plane and 15.8 along c, with a harmonic mean of 13.4."]}, "run_times": {"this_property": ["r²SCAN single point with band energies, 5 runs (6 atoms, 432 k-points): from 20 s (bands at 84 k-points) to 32 s (bands at 320 k-points) on 4 vCPUs (AMD EPYC), summing to 2.2 min.", "r²SCAN single point with band energies, 2 runs (6 atoms, 432 k-points): 12 s (bands at 480 k-points) and 34 s (bands at 1,245 k-points) on 16 vCPUs (AMD EPYC).", "BoltzTraP2, band interpolation and Boltzmann transport, 4 runs (6 atoms, 4 bands): from 6 s (84 irreducible k-points) to 14 s (1,245 irreducible k-points) on 4 vCPUs (Intel Xeon), summing to 36 s.", "Together these used 24 vCPU-minutes."]}}